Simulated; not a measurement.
{"formula": "ZnBeTe2", "space_group": "Pmn2_1", "property": "spontaneous polarisation and its reversal", "method": {"name": "r²SCAN+rVV10, by the Berry phase along a path from a relaxed non-polar structure, at 0 K", "program": "The DFT code, with our own scripts for that structure, the path, the branch and the barrier", "known_error": "The error of these figures isn't known, since our tests against measurement counted no such run."}, "notes": ["Of four far references that were found, DFT was given only the two that a learned potential, PET-OMat, chose after relaxing each itself. No value here is the potential's.", "References were sought only in the crystal's primitive cell. An antipolar order that needs a larger cell wasn't tried, and could lie far lower, even below the crystal.", "The search can miss a real ferroelectric, as in our tests it did NaNO₂, which reverses by turning its groups.", "The values leave out spin–orbit coupling.", "The remaining notes are on the crystal's structure and ground state.", "The gap in r²SCAN+rVV10 is typically 20 to 30% too narrow, by our tests.", "With spin–orbit coupling a gap in r²SCAN+rVV10 is usually too narrow, so it needn't be nearer the real one than the gap without."], "caution": "Some of these results are doubtful; see the notes after them.", "values": {"spontaneous_polarisation_μC_per_cm2": null, "switching_barrier_upper_bound_meV_per_atom": null, "polar_well_depth_upper_bound_meV_per_atom": null, "ideal_switching_field_upper_bound_MV_per_cm": null}, "structure": {"cell": {"a": 4.134, "b": 8.298, "c": 5.859}, "sites": [["Zn", "2a", 0, 0.1342, 0], ["Be", "2a", 0, 0.6169, 0.0014], ["Te", "2a", 0, 0.3887, 0.2672], ["Te", "2a", 0, 0.8625, 0.229]], "relaxed_in": "r²SCAN+rVV10", "starting_structure": "a calculated one from the Alexandria database"}, "ground_state": {"method": "r²SCAN+rVV10", "program": "dft", "energy_above_hull_meV_per_atom": 13, "magnetic_order": "none"}, "notes_on_the_results": {"notes": ["This run failed a check, so its figures are only in these notes, as calculated, and aren't given as values. The route that was found is so long and so high that it says little of the crystal's own polarisation.", "The polarisation came out as 0.8 μC/cm², along +c. The polarisation is the change from the reference, a non-polar structure halfway to the reversed crystal, on the one branch that the Berry phase follows over 11 points of a path from there to the crystal, which are interpolated and not relaxed. It is the charge that this route carries, and one that moves other atoms, or turns whole molecules, can give another size or the opposite sign.", "Relaxed with its symmetry held, the reference has space group P2_1/c, and came out 425 meV per atom above the crystal.", "With its own axes and origin, it has a = 4.199 Å, b = 7.507 Å, c = 7.344 Å and beta = 115.97°, with Zn at 2a (0, 0, 0), Be at 2c (0, 0, 0.5) and Te at 4e (0.2664, 0.1695, 0.7829).", "From the reference to the crystal, the crystal's sites move along the polarisation by Zn +0.01, Be +0.02, Te1 +0.30 and Te2 −0.30 Å, measured from the mean of the Te atoms. The largest shift in any direction is 1.51 Å, of Be.", "Barrier to reversal: at most 489 meV per atom, at 54% of the way from the crystal to the reference. The points between the two are interpolated and not relaxed, so the hump may be far smaller or absent on a better path, and another route could be easier. Without the hump, the barrier would be the reference's own height.", "No switching field is given, since the polarisation is under 1 μC/cm².", "The path has a gap at every point that was calculated, and the reference's is 0.65 eV.", "Another reference, in space group Pmmn, lies 588 meV per atom above the crystal. It gives no polarisation, since it has no gap, or one under 0.15 eV, in r²SCAN+rVV10 (whose gaps are usually too narrow).", "The search found only far references, which take a large shear, or a shift of over 1.2 Å for some atom or 0.56 Å as a root mean square. A real crystal may well not switch by so long a route.", "A path with a barrier of over 300 meV per atom doesn't show that a field could reverse the crystal."]}, "run_times": {"this_property": ["The learned potential PET-OMat, screening of polarisation-switching paths (8 atoms, 4 paths): 15 s on 4 vCPUs (Intel Xeon).", "r²SCAN+rVV10 relaxation, 2 runs (8 atoms, 48 k-points): 39 s (13 steps) and 53 s (14 steps) on 4 vCPUs (Intel Xeon).", "r²SCAN+rVV10 relaxation, 6 runs (8 atoms): from 5 s (54 k-points, 7 steps) to 36 s (480 k-points, 7 steps) on 16 vCPUs, summing to 1.7 min.", "r²SCAN+rVV10 single point with band energies, 2 runs (8 atoms, 96 k-points): 7 s (bands at 184 k-points) and 8 s (bands at 75 k-points) on 16 vCPUs.", "r²SCAN+rVV10 single point with band energies (8 atoms, 96 k-points, bands at 27 k-points): 21 s on 4 vCPUs (Intel Xeon).", "r²SCAN+rVV10 single point with Berry-phase polarisation, 10 runs (8 atoms, 420 k-points): 9 to 30 s each on 16 vCPUs, summing to 3.6 min.", "r²SCAN+rVV10 single point with Berry-phase polarisation (8 atoms, 420 k-points): 39 s on 4 vCPUs (Intel Xeon).", "Together these used 1.7 vCPU-hours."]}}